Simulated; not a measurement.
{"formula": "Ba2Sr2Bi2O", "space_group": "I4/mmm", "property": "effective masses", "method": {"name": "r²SCAN+rVV10 without spin–orbit coupling or phonons, as the bare bands' conductivity masses, averaged over each edge's carriers at 300 K", "program": "The DFT code and BoltzTraP2 26.3.1", "known_error": "In our tests on two lead chalcogenides, of whose gaps spin–orbit coupling takes much, masses without it were about four times the measured ones or more."}, "notes": ["A carrier's mass is the harmonic mean over directions.", "The distance to the next band is the least at one k-point, among the states within 0.1 eV of the edge.", "Coordinates of k are in the reciprocal axes of the conventional cell.", "The remaining notes are on the crystal's structure and ground state.", "The ground state's two gaps alone don't show whether spin–orbit coupling has inverted the bands.", "Without spin–orbit coupling, the gap in r²SCAN+rVV10 of a compound of Pb, Bi or Po can be far wider than the real one, as it is in PbTe and Bi₂Te₃.", "With spin–orbit coupling a gap in r²SCAN+rVV10 is usually too narrow, unless the bands are inverted, so it needn't be nearer the real one than the gap without."], "caution": "Some of these results are doubtful; see the notes after them.", "structure": {"cell": {"a": 5.103, "c": 18.11}, "sites": [["Ba", "4e", 0, 0, 0.1662], ["Sr", "4c", 0, 0.5, 0], ["Bi", "4e", 0, 0, 0.3664], ["O", "2a", 0, 0, 0]], "relaxed_in": "r²SCAN+rVV10", "starting_structure": "a calculated one, made by putting other elements into a structure from the Materials Project or the Crystallography Open Database and relaxing it with the learned potential PET-OMat"}, "values": {"electron_mass_mₑ": 0.21, "electron_masses_by_direction_mₑ": {"in the ab plane": 0.15, "along c": 1.0}, "electron_density_of_states_mass_mₑ": 0.26, "effective_density_of_conduction_states_at_300_K_per_cm3": 3.4e+18, "conduction_bottom_at": "zone-boundary point k = (0, 0, 1)", "distance_to_the_next_conduction_band_eV": 0.96, "hole_mass_mₑ": 0.28, "hole_masses_by_direction_mₑ": {"in the ab plane": 0.19, "along c": 4.1}, "hole_density_of_states_mass_mₑ": 0.86, "effective_density_of_valence_states_at_300_K_per_cm3": 2e+19, "valence_top_at": "zone-boundary point k = (0, 0, 1)", "distance_to_the_next_valence_band_eV": 0.0}, "ground_state": {"method": "r²SCAN+rVV10", "program": "dft", "energy_above_hull_meV_per_atom": 0, "magnetic_order": "none"}, "notes_on_the_results": {"notes": ["Spin–orbit coupling, which is left out, takes much of HSE06's gap, so the real masses may be far from these, and even several times lighter.", "Two bands meet at the valence top.", "Spin–orbit coupling may invert these bands, which would make these masses false."]}, "run_times": {"this_property": ["r²SCAN+rVV10 single point with band energies, 3 runs (7 atoms, 100 k-points): from 7 s (bands at 1 k-point) to 14 s (bands at 55 k-points) on 4 vCPUs (AMD EPYC), summing to 31 s.", "r²SCAN+rVV10 single point with band energies, 4 runs (7 atoms, 100 k-points): from 8 s (bands at 233 k-points) to 9 s (bands at 320 k-points) on 16 vCPUs (AMD EPYC), summing to 34 s.", "BoltzTraP2, band interpolation and Boltzmann transport (7 atoms, 4 bands, 394 irreducible k-points): 10 s on 4 vCPUs (AMD EPYC).", "Together these used 12 vCPU-minutes."]}}